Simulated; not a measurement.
{"formula": "Ca2Zr3O8", "space_group": "C2/m", "property": "point defect", "of": {"defect": "F on O's site", "site": ["O", "4i", 0.3968, 0, 0.5687]}, "method": {"name": "r²SCAN supercell at one k-point, searched from several starting structures in PBEsol, relaxed in VASP, given its energies by single points in our DFT code, corrected for its size, and set against HSE06's band edges", "program": "VASP 6.6.1 for the supercells' structures, with our DFT code for their energies, our DFT code for the band edges and the permittivity, and pydefect 0.10.1 for the correction", "known_error": "Twenty donors' levels were 0.15 eV from measured ones on average, but the seven deeper than 0.1 eV were 0.4 off and the worst 1.4; formation energies were 0.5 eV off for Schottky and Frenkel pairs, nearly all in halides, and a like calculation of neutral oxygen vacancies was 0.8 eV off. All those tests but the oxygen vacancies' had VASP's energies for the supercells, and not our DFT code's. The cells weren't relaxed again in our DFT code, which would usually change the energies only slightly. A capture's relaxation and emission peak are more sensitive to that."}, "notes": ["Charges from +1 to −1 were calculated, in a supercell of 65 atoms whose images lie 9.7 Å apart. There, at one mean-value k-point, away from Γ, VASP relaxed twelve defect structures with PBEsol, and then, with r²SCAN, the best at each charge that the defect held. A relaxation stops, often at its first step in the second functional, once it is predicted to gain under 4 meV more in the first or 8 meV in the second, and that gain is counted. One that runs out of steps may have up to 50 meV left. The size correction (after Kumagai and Oba) uses a static permittivity of 10.7 to 19.2 by axis. Of three sites it is on the one that is lowest at a charge of +1, by 0.02 and 0.19 eV in PBEsol. Its other charges were started only there, and on another site its levels may differ.", "The remaining notes are on the crystal's structure and ground state.", "The gap in r²SCAN is typically 20 to 30% too narrow, by our tests."], "caution": "Some of these results are doubtful; see the notes after them.", "structure": {"cell": {"a": 11.301, "b": 6.514, "c": 5.422, "beta": 111.2}, "sites": [["Ca", "4i", 0.2799, 0, 0.849], ["Zr", "2a", 0, 0, 0], ["Zr", "4h", 0, 0.2639, 0.5], ["O", "4i", 0.1017, 0, 0.4138], ["O", "4i", 0.3968, 0, 0.5687], ["O", "8j", 0.1109, 0.2185, 0.8974]], "relaxed_in": "r²SCAN", "starting_structure": "a calculated one from the Open Quantum Materials Database"}, "values": {"host_band_gap_eV": 5.39, "stable_charges": [1, 0], "further_charges_may_be_stable": true, "transition_levels": [{"charges": "+1/0", "above_valence_band_eV": 4.7, "below_conduction_band_eV": 0.7, "kind": "electron localised at the defect"}], "formation_energy_with_fermi_level_at_valence_band_top_eV": {"+1": -3.83, "0": 0.87}, "formation_energy_with_fermi_level_in_mid_gap_eV": -1.13, "growth_for_these_energies": {"favours_the_defect": "most", "chemical_potentials_from_elements_at_0_K_eV": {"F": -5.72, "O": -5.43}, "in_equilibrium_with": ["the phases into which the crystal would decompose, in its place", "solid CaZrO₃ from the Materials Project", "solid CaF₂ from the Materials Project", "solid ZrO (structure by analogy)"]}, "unpaired_electrons": {"+1": 0, "0": 1}, "capture_of_a_carrier": {"charge_before": 0, "captures": "hole", "zero_phonon_line_eV": 4.7, "relaxation_energy_eV": 1.12, "mean_phonon_energy_meV": 63, "huang_rhys_factor": 17.8, "classical_barrier_to_nonradiative_capture_eV": 2.83, "emission_peak_if_radiative_eV": 3.57, "emission_width_at_300_K_eV": 0.69}}, "ground_state": {"method": "r²SCAN", "program": "our DFT code", "energy_above_hull_meV_per_atom": 59, "magnetic_order": "none"}, "notes_on_the_results": {"notes": ["Aligned by the mean electrostatic potential, HSE06's valence-band top lies 0.72 eV below r²SCAN's, and its conduction-band bottom 0.36 eV above r²SCAN's, whose gap is 4.32 eV with the supercell's settings. Unless it is said below, a deep level stays put while those edges move, so its depth changes by that edge's shift.", "The formation energies and levels are from single points in our DFT code with r²SCAN, at the same k-point, on the structures that VASP relaxed: the perfect cell's and the defect's at a charge of +1, and also as the trapped electron distorts it. The elements' energies are our DFT code's too, as the chemical potentials are. The structures, the spins, the orbitals that decide which states count and the relaxation that follows a capture are VASP's. So are r²SCAN's own gap and band edges above, and the energy by which the perfect crystal traps a carrier, which therefore compares only roughly with the energies here.", "At the level (+1/0) the electron is localised on a pair of Zr that were 3.15 Å apart. Its energy is taken from the orbital that it fills, in the distorted cell with that orbital empty, since r²SCAN would spread it out, and moves with the conduction-band bottom from r²SCAN to HSE06. It isn't known whether the defect can turn negative, since no starting structure put a second electron into the first one's distortion.", "At a charge of +1, it has 2 Zr at 2.23 Å and 1 Ca at 2.41 Å, where O had 2 Zr at 2.04 Å and 1 Ca at 2.35 Å. At a charge of 0 the defect has the localised electron. It is shared by two Zr, which close from 3.15 to 2.97 Å and hold 38% and 36% of its orbital.", "These energies put the crystal 59 meV per atom above its competing phases of other formulas, so it is taken as level with them, which narrows the chemical potentials' range or fixes them.", "At a charge of 0 the defect can capture a hole from the valence-band top, which frees 4.70 eV. The atoms then move, by 2.0 amu^½ Å in mass-weighted distance, and give 1.12 eV to phonons, so the emission peaks at 3.57 eV. Of that relaxation, 0.41 eV is the correction for the cell's size, mostly for the ions' polarisation beyond it. The motion and its forces are only those within the cell. By the forces that set off that motion, the phonons' mean energy is 63 meV, and so the Huang–Rhys factor is 18. That makes the band 0.63 eV wide at half its height in the cold, and 0.69 eV at 300 K. The two states' parabolas cross 2.8 eV up, which is the classical barrier to capture without light. Any error in HSE06's gap passes into these energies. Stiff modes rule the phonons' mean energy, so the Huang–Rhys factor is a lower bound. The hole is taken from its band's edge, though by this method it first traps itself in this crystal, by 0.78 eV, which would lower the zero-phonon line by as much. In our tests in GaN, this method's emission peaks were 0.15 to 0.9 eV too low.", "At a charge of −1 the extra electrons spread widely from each of the search's usual starting structures that settled in PBEsol, whose conduction band lies too low. So four distorted starting structures were relaxed again at a k-point where that band lies 0.22 eV higher. None gave a settled structure with those electrons localised in the gap. A DX centre isn't ruled out.", "By this method an electron also traps itself in the perfect crystal, by 0.31 eV, so no more than the rest of its depth binds it to the defect.", "F₂ and O₂ are taken as no richer than at 1000 K and 1 bar, and all else is at 0 K. With the Fermi level less than 3.83 eV above the valence-band top its energy is below zero, so it would form until it had pushed the Fermi level back. No growth is in equilibrium with so unstable a crystal. Its own atoms' chemical potentials are on average 0.06 eV higher than those that are used, and one element's may be many times that, which would shift the formation energies, but not the levels.", "Only the nearest neighbours are listed, so longer bonds may be left out. HSE06 often makes so wide a gap too narrow, by a few tenths of an eV or, in the widest, by over 2 eV, so levels may lie further from one edge or both than is given, and one just inside the true gap may be missed. The edges' error also passes into the formation energies of charged states, and of those with a shallow or localised carrier.", "The remaining notes are on the crystal's structure and ground state.", "Learned potentials relaxed some other structures of this formula and put them higher, and DFT didn't calculate them, so one may still be lower."]}, "run_times": {"this_property": ["Our DFT code, r²SCAN single point, 4 runs: from 6 s (13 atoms, 60 k-points) to 17 s (65 atoms, 1 k-point, charged cell) on 4 vCPUs (Intel Xeon), summing to 50 s.", "Our DFT code, HSE06 single point with band energies (13 atoms, 30 k-points, bands at 6 k-points): 40 s on 16 vCPUs (AMD EPYC).", "Our DFT code, r²SCAN single point with band energies (13 atoms, 135 k-points, bands at 4 k-points): 13 s on 4 vCPUs (Intel Xeon 6975P-C).", "Our DFT code, r²SCAN DFPT Γ-point phonons, permittivity and Born charges with their ground state (13 atoms, 60 k-points, further k-points of its own for the field's response): 16 s on 16 vCPUs (AMD EPYC).", "pydefect, finite-size charge corrections, 15 runs: 2 to 4 s each on 4 vCPUs, summing to 38 s.", "Our DFT code, r²SCAN single point with band energies (13 atoms, 135 k-points, bands at 15 k-points): 42 s on 4 vCPUs (Intel Xeon).", "Its runs, timed or not, include those on the perfect crystal, and any on an element, but not those behind its hull of competing phases."]}}